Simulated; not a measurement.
{"formula": "Ca5Pt2In", "space_group": "I4/mcm", "property": "electric field gradients and quadrupole couplings", "method": {"name": "r²SCAN", "program": "dft", "known_error": "These runs use's own PAW data, which differ from the ground state's."}, "notes": ["The gradients are for atoms at rest. Vzz is the tensor's principal value of largest size. A coupling is the size of eQVzz/h, for the isotope's tabulated quadrupole moment Q (Stone, IAEA, INDC(NDS)-0833, 2021). A site's number counts its element's sites in the structure's order.", "Spin–orbit coupling is left out, which can move the gradients at and beside Pt and In. In our tests it moved some heavy elements' by next to nothing, and Bi's in Bi₂Se₃ by over half.", "We haven't compared a gradient at Pt with measurement, so the known error doesn't cover it."], "caution": "Some of these results are doubtful; see the notes after them.", "values": {"sites": {"Ca1": {"Vzz_1e21_V_per_m2": 1.88, "asymmetry": 0.0, "isotope": "43Ca", "quadrupole_coupling_size_MHz": 1.85, "highest_NQR_line_MHz": 0.397}, "Ca2": {"Vzz_1e21_V_per_m2": 0.92, "asymmetry": 0.31, "isotope": "43Ca", "quadrupole_coupling_size_MHz": 0.909, "highest_NQR_line_MHz": 0.193}, "Pt": {"Vzz_1e21_V_per_m2": -18.2, "asymmetry": 0.11, "Vzz_axis": "at right angles to c (towards a neighbouring Pt)"}, "In": {"Vzz_1e21_V_per_m2": 1.84, "asymmetry": 0.0, "isotope": "115In", "quadrupole_coupling_size_MHz": 34.4, "highest_NQR_line_MHz": 5.73}}}, "structure": {"cell": {"a": 7.851, "c": 14.393}, "sites": [["Ca", "4c", 0, 0, 0], ["Ca", "16l", 0.1698, 0.6698, 0.1342], ["Pt", "8h", 0.3742, 0.8742, 0], ["In", "4a", 0, 0, 0.25]], "relaxed_in": "r²SCAN", "starting_structure": "a guess, made by putting other elements into another crystal's structure, and relaxing or resizing it with learned potentials"}, "ground_state": {"method": "r²SCAN", "program": "dft", "energy_above_hull_meV_per_atom": 0, "magnetic_order": "none"}, "notes_on_the_results": {"notes": ["Among the atoms of Pt, Vzz lies along 2 different directions.", "By Löwdin's projections in the DFT code, Pt's d orbitals hold 9.24 electrons, and dxy + dx²−y² − (dxz + dyz)/2 − dz² is +0.04, with z along the axis of Vzz. These counts move charge from anions to cations, so they compare only between sites with like neighbours, and to about 0.03 electron. A positive imbalance makes Vzz more positive, but uneven p orbitals, which aren't counted, often outweigh it.", "The gradient at Pt is what is left of large parts that cancel.", "At Ca1, Ca2 and In, a coarser mesh of k-points may change the gradient by up to a quarter, or by 0.04 × 10²¹ V/m² where it is small."]}, "run_times": {"this_property": ["r²SCAN single point with electric field gradients (16 atoms, 432 k-points): 61 s on 4 vCPUs (Intel Xeon).", "r²SCAN single point with electric field gradients on a coarser k-mesh as a check (16 atoms, 200 k-points): 42 s on 4 vCPUs (Intel Xeon).", "r²SCAN single point (16 atoms, 200 k-points): 29 s on 4 vCPUs (Intel Xeon).", "Together these used 8.8 vCPU-minutes."]}}